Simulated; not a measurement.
{"formula": "Tl(H2)(SH)", "space_group": "Pmc2_1", "property": "refractive index and optical absorption", "method": {"name": "r²SCAN with spin–orbit coupling, by independent particles, with the shift that would give HSE06's gap without the coupling, and without excitons, local fields or phonons", "program": "dft", "known_error": "In our tests it missed 15 measured gaps of compounds of Tl, Pb or Bi by 0.4 eV on average, mostly too low, and eight refractive indices were 4% too high."}, "notes": ["Each transition is smeared by 0.1 eV, which limits how well an onset is placed.", "Local fields would lower the index and the absorption most for light polarised perpendicular to its layers. In our tests on four layered semiconductors, that index less the one within the layers was 0.2 to 0.6 too high, so a large birefringence may be half the real one, and a small one many times too small or of the wrong sign.", "The remaining notes are on the crystal's structure and ground state.", "The gap in r²SCAN+rVV10 is typically 20 to 30% too narrow, by our tests.", "With spin–orbit coupling a gap in r²SCAN+rVV10 is usually too narrow, so it needn't be nearer the real one than the gap without."], "values": {"refractive_index_at_long_wavelengths": 2.14, "electronic_permittivity": 4.58, "refractive_index_at_589_nm": 2.33, "refractive_index_at_589_nm_by_polarisation": {"along a": 2.47, "along b": 2.14, "along c": 2.36}, "birefringence_at_long_wavelengths": 0.222, "birefringence_at_589_nm": 0.324, "abbe_number": null, "onset_of_direct_absorption_at_1_per_μm_eV": 2.71, "onset_above_band_gap_eV": 0.46, "onset_of_direct_absorption_at_10_per_μm_eV": 3.24, "direct_absorption_at_589_nm_per_μm": 0, "efficiency_of_an_ideal_solar_cell_0.5_μm_thick_by_direct_absorption_percent": 7.0}, "structure": {"cell": {"a": 4.031, "b": 6.631, "c": 7.175}, "sites": [["Tl", "2a", 0, 0.2176, 0], ["H", "2b", 0.5, 0.196, 0.4065], ["H", "2b", 0.5, 0.366, 0.6888], ["H", "2b", 0.5, 0.4763, 0.6669], ["S", "2b", 0.5, 0.0488, 0.2777]], "relaxed_in": "r²SCAN+rVV10", "starting_structure": "a calculated one from the Alexandria database"}, "ground_state": {"method": "r²SCAN+rVV10", "program": "dft", "energy_above_hull_meV_per_atom": 39, "magnetic_order": "none"}, "notes_on_the_results": {"notes": ["Every transition is moved up by 0.28 eV, which without the coupling would make the least direct gap 3.17 eV, as in HSE06. The coupling narrows r²SCAN's least direct gap by 0.51 eV, to 2.38 eV, which the shift makes 2.66 eV. It narrows r²SCAN's band gap by 0.51 eV, and the same change turns the 2.76 eV in HSE06 into 2.25 eV.", "Some polarisation reaches 1 per μm at 2.67 eV, and at 2.76 eV all of them do, a spread of 0.09 eV. By axis, it is first reached at 2.67 eV along a, 2.76 eV along b and 2.72 eV along c.", "Up to 10 eV, the mean ε₂, smoothed by 0.1 eV, has a peak of 7.5 at 4.3 eV.", "The mean index rises by 0.2088 from 656 to 486 nm, for an Abbe number of 6.4, which doesn't count, since the crystal absorbs at or near those wavelengths.", "Sunlight (AM1.5G) offers 9.8 mA/cm² above the band gap of 2.25 eV, of which a film 500 nm thick on a mirror, with no reflection at its front, absorbs 4.0 by direct transitions. With only the radiative loss of a perfect absorber with that gap, a film's efficiency would be 7.0%. With so indirect a gap a real film also absorbs with a phonon's help, as silicon does, and could be far more efficient.", "Without the coupling, by the same functional and shift, absorption would reach 1 per μm at 3.17 eV, which is 0.41 eV above its band gap of 2.76 eV; the index at 589 nm would be 2.25; the Abbe number would be 9.2; a film's efficiency would be 2.5%."]}, "run_times": {"this_property": ["r²SCAN single point, 2 runs (10 atoms): 8 s (54 k-points) and 14 s (224 k-points) on 4 vCPUs (AMD EPYC).", "r²SCAN single point with band energies, 3 runs (10 atoms, 54 k-points): from 8 s (bands at 7 k-points) to 15 s (bands at 88 k-points) on 4 vCPUs (AMD EPYC), summing to 34 s.", "HSE06 single point with band energies (10 atoms, 54 k-points, bands at 7 k-points): 11 s on 16 vCPUs (AMD EPYC).", "r²SCAN+SOC single point with band energies (10 atoms, 54 k-points, with a search for the band edges over many further k-points): 9 s on 16 vCPUs (AMD EPYC).", "r²SCAN+SOC single point with independent-particle optics (10 atoms, 108 k-points, 6,912-point k-mesh for the optics, 120 bands): 4.8 min on 16 vCPUs (AMD EPYC).", "r²SCAN single point with independent-particle optics (10 atoms, 108 k-points, 6,912-point k-mesh for the optics, 60 bands): 66 s on 16 vCPUs (AMD EPYC).", "r²SCAN single point with independent-particle optics (10 atoms, 90 k-points, 45-point k-mesh for the optics, 60 bands, k·p interpolation between the k-points): 29 s on 4 vCPUs (AMD EPYC).", "Together these used 1.8 vCPU-hours."]}}